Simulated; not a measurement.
{"property": "hyperfine couplings of a paramagnetic defect, as ESR and ENDOR would see them", "host": "wurtzite AlN", "formula": "AlN", "defect": "Ga on a site of Al next to a vacancy of Al", "symbol": "Ga_Al–v_Al", "charge": -2, "spin_S": "1/2", "method": "Every coupling is calculated by DFT, and not measured, in the plane-wave PAW program VASP 6.6.1 (a patched build), with the tensors as in Szász, Hornos, Marsman and Gali (Phys. Rev. B 88, 075202). Each is under its method's name: the screened hybrid HSE06; DD-PBE0, an unscreened hybrid with a share of 1/ε∞ = 0.236 of exact exchange (with ε∞ from r²SCAN in our DFT code); the meta-GGA r²SCAN; or the GGA PBEsol. With less exact exchange a trapped carrier tends to spread further. The cell has 160 sites, on r²SCAN's lattice from our DFT code, with the Γ point alone, a cutoff of 405 eV and the PAW files Al_GW, Ga_d_GW and N. The starting structure and the spin came from an earlier search over sites, shapes and spins, in r²SCAN and HSE06 in our DFT code. HSE06 relaxed it at that spin, aiming at forces under 0.05 eV/Å. Each method was then made self-consistent at that one structure and spin, from HSE06's orbitals. To show the one k-point's error, which is probably smaller in the hybrids, PBEsol was also run on a 2×2×2 Monkhorst–Pack mesh. The contact term includes VASP's perturbative term for the core's polarisation at N, which VASP finds with a GGA's potential in every method. It leaves out the frozen core's polarisation at Al and Ga. The calculation is scalar-relativistic, with no spin–orbit coupling, and so has no g shift and no orbital term. It has no vibrations either. Nuclear spins, moments and abundances are from EasySpin's table, after Stone (IAEA INDC(NDS)-0658 and 0650).", "lab_check": "For nuclei other than transition-metal guests' own, the method passed its check against 73 measured couplings of 45 centres: HSE06's median error in a coupling's size was 7%, with 65 within 30%. DD-PBE0's was 7%, r²SCAN's 10% and PBEsol's 19%. HSE06's median error in 16 measured quadrupole couplings' sizes was 8%, and 58 of 71 centres had the point group of their source's model. Signs weren't checked, and many of the measured values were read from abstracts or from others' tables. Another 8 measured centres have no finished calculation.", "known_error": "In tests in HSE06 on a few centres, the largest coupling of the atom with the most spin changed by up to 7% in a cell twice as large (5 centres, in SiC, AlN, Si₃N₄ and HfO₂), by up to 3% with a higher cutoff and finer grids (9 centres), and by under 1% when relaxed further (10). In the first two of those tests, weaker couplings changed by up to 11% and 6%. All of those were at the Γ point. For five more centres in smaller cells of InGaZnO₄, In₂O₃ and ZnO, three of them at a mean-value point, the higher cutoff and finer grids changed none by over 4%. In narrower gaps the spin reaches further, and the errors are larger: for Se⁺ in Si, in PBEsol, 512 sites on a mesh changed the nearest Si's coupling by about 20%, and a weaker one by over a factor of two. Each PAW file was tested on a few small radicals or free ions, against all-electron X2C in PySCF in the same functional, with the coupling's operator by our own code. Each isotope below has VASP's error in a for the worst test with s-like spin, and for the worst with pure p or d spin, whose a comes from polarisation alone, where there was such a test. Those errors are percentages of the all-electron HSE06 value, and a positive one lies on the side away from zero. With p or d spin, much of r²SCAN's and PBEsol's difference from HSE06 in a is this error in the core's treatment, so b and the atoms' spins compare the functionals more fairly. The field gradients weren't tested in that way. Quadrupole couplings of B, Zn, Ga, Ge and In may be somewhat off. Searching 61 defects again, with three times the random moves, found a lower state at 7 of their 183 stable charges (4%).", "definitions": "Couplings are for H = S·A·I, with the state's whole spin S, and include the sign of the isotope's magnetic moment. The isotropic part a is the contact term. The axial part b is half of the dipolar principal value of largest size, so an axial tensor has a + 2b along its axis and a − b across it. At g = 2, 28.0 MHz splits a line by 1 mT. Vzz is the electric field gradient's principal value of largest size, and η is |Vxx − Vyy|/|Vzz|. In the methods other than HSE06, b and Vzz are from the principal values whose axes lie nearest to HSE06's. An atom's spin is the net spin, in electrons, of all the space that is nearer to it than to any other atom, so a vacancy's is shared among its neighbours. The parts by angular momentum are those within its PAW sphere, which misses much of a diffuse orbital and can take in some of a neighbour's. Places are in Å from the defect's middle. They and the axes are in the Cartesian frame of the primitive cell below. A small v is a vacancy.", "notes": ["The quadrupole coupling of Al may be somewhat too small, through its PAW file."], "structure_in_HSE06": {"in_words": "One Ga lies on a 4-fold site of Al, with 4 N at 1.91 to 1.95 Å. A 4-fold site of Al is empty, 3.06 Å from the Ga.", "atoms_as_element_x_y_z_spin": ["Ga -0.76 -0.44 -1.25 0.00", "N 0.81 0.47 -1.85 0.01", "N -1.01 -0.58 0.64 0.82", "N -2.38 0.46 -1.85 0.01", "N -0.79 -2.30 -1.85 0.01", "N 2.46 -0.57 0.62 0.03", "N 0.74 2.42 0.62 0.03", "N 0.74 0.43 3.49 0.02"]}, "spin_on_all_atoms_by_element": {"HSE06": {"Al": 0.0, "Ga": 0.0, "N": 1.0}, "DD-PBE0": {"Al": 0.0, "Ga": 0.0, "N": 1.0}, "r²SCAN": {"Al": 0.0, "Ga": 0.0, "N": 1.0}, "PBEsol": {"Al": 0.02, "Ga": 0.0, "N": 0.98}, "PBEsol on the mesh": {"Al": 0.02, "Ga": 0.0, "N": 0.98}}, "isotopes": {"⁶⁹Ga": {"I": "3/2", "γ/2π_MHz/T": 10.248, "Q_barn": 0.171, "natural_abundance_percent": 60.108, "tests_on_radicals": {"with s-like spin": {"all_electron_a_in_HSE06_MHz": 1783, "VASP's_error_percent": {"HSE06": -1, "r²SCAN": -3, "PBEsol": 0}}, "with pure p spin": {"all_electron_a_in_HSE06_MHz": -310, "VASP's_error_percent": {"HSE06": 22, "r²SCAN": 31, "PBEsol": 5}}, "VASP's_error_in_b_in_HSE06_percent": -2}}, "¹⁴N": {"I": "1", "γ/2π_MHz/T": 3.078, "Q_barn": 0.02044, "natural_abundance_percent": 99.632, "tests_on_radicals": {"with s-like spin": {"all_electron_a_in_HSE06_MHz": 127, "VASP's_error_percent": {"HSE06": 2, "r²SCAN": 13, "PBEsol": 5}}, "with pure p spin": {"all_electron_a_in_HSE06_MHz": 26.2, "VASP's_error_percent": {"HSE06": 6, "r²SCAN": 67, "PBEsol": 22}}, "VASP's_error_in_b_in_HSE06_percent": 3}}, "²⁷Al": {"I": "5/2", "γ/2π_MHz/T": 11.103, "Q_barn": 0.1466, "natural_abundance_percent": 100.0, "tests_on_radicals": {"with s-like spin": {"all_electron_a_in_HSE06_MHz": 640, "VASP's_error_percent": {"HSE06": -1, "r²SCAN": -5, "PBEsol": 0}}, "with pure p spin": {"all_electron_a_in_HSE06_MHz": -118, "VASP's_error_percent": {"HSE06": 4, "r²SCAN": 11, "PBEsol": -4}}, "VASP's_error_in_b_in_HSE06_percent": 0}}}, "about_the_shells": "No symmetry was imposed on the runs. The approximate point group has those of the crystal's operations that keep the nearby atoms within 0.07 Å (0.2 Å in a flexible network, if its bonds match), and the main spins and their couplings within 15%, in HSE06 or on a mesh if one was run. Spins and tensors are averaged over it, since the supercell and its k-point often have less symmetry than the defect. Where they split like nuclei by more than that, the group found is too low. A shell is the nuclei of one element that lie about as far from the defect's middle and whose principal values match within about 5% of the largest, by symmetry or by chance. Its values are their mean, and its place, neighbours and axis are those of one of them. Only the defect's own atoms, those with the most spin and the most strongly coupled are given, and none that lies nearly as close to the defect's image in the next cell. The values are for one frozen structure, whose spin can be gathered on fewer atoms than ESR finds. A real centre that hops or tunnels between like distortions shows their average, and one on another of the host's sites may differ.", "approximate_point_group": "Cs", "shells": [{"nucleus": "⁶⁹Ga", "count": 1, "role": "the defect's own", "place_Å": "-0.76 -0.44 -1.25", "from_the_nearest_atom_with_the_most_spin_Å": 1.92, "neighbours": "4 N at 1.91 to 1.95 Å", "spin_on_each_atom": {"HSE06": -0.003, "DD-PBE0": -0.003, "r²SCAN": -0.004, "PBEsol": 0.0, "PBEsol on the mesh": 0.001}, "spin_in_its_sphere_in_HSE06": {"s": -0.005, "p": -0.011, "d": 0.01}, "isotropic_a_MHz": {"HSE06": -92.1, "DD-PBE0": -91.1, "r²SCAN": -92.1, "PBEsol": -72.2, "PBEsol on the mesh": -69.3}, "axial_b_MHz": {"HSE06": 3.24, "DD-PBE0": 3.25, "r²SCAN": 3.19, "PBEsol": 3.17, "PBEsol on the mesh": 3.15}, "principal_values_in_HSE06_MHz": [-96.9, -93.8, -85.6], "axis_of_b_in_HSE06": "0.74 0.43 -0.51", "quadrupole_coupling_eQVzz/h_MHz": {"HSE06": -15.8, "DD-PBE0": -15.8, "r²SCAN": -15.2, "PBEsol": -15.1, "PBEsol on the mesh": -15.1}, "η_in_HSE06": 0.32}, {"nucleus": "¹⁴N", "count": 1, "role": "the one with the most spin in HSE06", "place_Å": "-1.01 -0.58 0.64", "neighbours": "2 Al at 1.86 Å and 1 Ga at 1.92 Å", "spin_on_each_atom": {"HSE06": 0.82, "DD-PBE0": 0.816, "r²SCAN": 0.759, "PBEsol": 0.624, "PBEsol on the mesh": 0.602}, "spin_in_its_sphere_in_HSE06": {"s": 0.022, "p": 0.52}, "isotropic_a_MHz": {"HSE06": 33.3, "DD-PBE0": 32.7, "r²SCAN": 53.8, "PBEsol": 22.1, "PBEsol on the mesh": 20.7}, "core's_part_of_a_in_HSE06_MHz": -37.4, "axial_b_MHz": {"HSE06": 37.4, "DD-PBE0": 37.4, "r²SCAN": 35.4, "PBEsol": 28.5, "PBEsol on the mesh": 27.3}, "principal_values_in_HSE06_MHz": [108, -4.5, -3.82], "axis_of_b_in_HSE06": "0.82 0.47 0.32", "quadrupole_coupling_eQVzz/h_MHz": {"HSE06": 4.97, "DD-PBE0": 4.95, "r²SCAN": 4.5, "PBEsol": 3.4, "PBEsol on the mesh": 3.2}, "η_in_HSE06": 0.29}, {"nucleus": "²⁷Al", "count": 2, "place_Å": "-0.77 -2.31 1.30", "from_the_nearest_atom_with_the_most_spin_Å": 1.86, "neighbours": "4 N at 1.86 to 1.90 Å", "spin_on_each_atom": {"HSE06": 0.001, "DD-PBE0": 0.001, "r²SCAN": -0.002, "PBEsol": 0.002, "PBEsol on the mesh": 0.002}, "spin_in_its_sphere_in_HSE06": {"s": -0.003, "p": -0.005, "d": 0.004}, "isotropic_a_MHz": {"HSE06": -29.1, "DD-PBE0": -28.9, "r²SCAN": -28.9, "PBEsol": -22.0, "PBEsol on the mesh": -20.7}, "axial_b_MHz": {"HSE06": 1.29, "DD-PBE0": 1.29, "r²SCAN": 0.99, "PBEsol": 1.0, "PBEsol on the mesh": 0.96}, "principal_values_in_HSE06_MHz": [-30.7, -30.0, -26.5], "axis_of_b_in_HSE06": "-0.41 0.81 -0.42", "quadrupole_coupling_eQVzz/h_MHz": {"HSE06": 3.73, "DD-PBE0": 3.73, "r²SCAN": 3.57, "PBEsol": 3.64, "PBEsol on the mesh": 3.6}, "η_in_HSE06": 0.82}, {"nucleus": "¹⁴N", "count": 2, "place_Å": "-3.90 -0.45 0.67", "from_the_nearest_atom_with_the_most_spin_Å": 2.89, "neighbours": "4 Al at 1.89 to 1.90 Å", "spin_on_each_atom": {"HSE06": 0.034, "DD-PBE0": 0.035, "r²SCAN": 0.037, "PBEsol": 0.04, "PBEsol on the mesh": 0.036}, "spin_in_its_sphere_in_HSE06": {"s": 0.002, "p": 0.026}, "isotropic_a_MHz": {"HSE06": 3.88, "DD-PBE0": 3.83, "r²SCAN": 4.49, "PBEsol": 2.65, "PBEsol on the mesh": 2.81}, "core's_part_of_a_in_HSE06_MHz": -1.88, "axial_b_MHz": {"HSE06": 2.06, "DD-PBE0": 2.07, "r²SCAN": 2.2, "PBEsol": 2.21, "PBEsol on the mesh": 1.98}, "principal_values_in_HSE06_MHz": [8.0, 1.83, 1.82], "axis_of_b_in_HSE06": "1.00 -0.05 -0.01", "quadrupole_coupling_eQVzz/h_MHz": {"HSE06": -0.07, "DD-PBE0": -0.07, "r²SCAN": -0.07, "PBEsol": -0.07, "PBEsol on the mesh": -0.07}}, {"nucleus": "¹⁴N", "count": 2, "place_Å": "2.46 -0.57 0.62", "from_the_nearest_atom_with_the_most_spin_Å": 3.48, "neighbours": "3 Al at 1.79 to 1.80 Å", "spin_on_each_atom": {"HSE06": 0.027, "DD-PBE0": 0.027, "r²SCAN": 0.045, "PBEsol": 0.077, "PBEsol on the mesh": 0.079}, "spin_in_its_sphere_in_HSE06": {"s": 0.001, "p": 0.019}, "isotropic_a_MHz": {"HSE06": 2.03, "DD-PBE0": 2.01, "r²SCAN": 3.46, "PBEsol": 2.63, "PBEsol on the mesh": 2.91}, "core's_part_of_a_in_HSE06_MHz": -1.37, "axial_b_MHz": {"HSE06": 1.48, "DD-PBE0": 1.51, "r²SCAN": 2.28, "PBEsol": 3.5, "PBEsol on the mesh": 3.47}, "principal_values_in_HSE06_MHz": [5.0, 0.56, 0.55], "axis_of_b_in_HSE06": "0.97 -0.19 -0.16", "quadrupole_coupling_eQVzz/h_MHz": {"HSE06": -0.53, "DD-PBE0": -0.52, "r²SCAN": -0.42, "PBEsol": -0.35, "PBEsol on the mesh": -0.26}, "η_in_HSE06": 0.4}, {"nucleus": "¹⁴N", "count": 1, "caution": "Some of these results are doubtful; see the notes after them.", "place_Å": "0.74 0.43 3.49", "from_the_nearest_atom_with_the_most_spin_Å": 3.49, "neighbours": "3 Al at 1.79 to 1.80 Å", "spin_on_each_atom": {"HSE06": 0.02, "DD-PBE0": 0.02, "r²SCAN": 0.029, "PBEsol": 0.04, "PBEsol on the mesh": 0.059}, "spin_in_its_sphere_in_HSE06": {"s": 0.001, "p": 0.015}, "isotropic_a_MHz": {"HSE06": 1.13, "DD-PBE0": 1.11, "r²SCAN": 1.69, "PBEsol": 0.52, "PBEsol on the mesh": 1.27}, "core's_part_of_a_in_HSE06_MHz": -1.07, "axial_b_MHz": {"HSE06": 1.18, "DD-PBE0": 1.19, "r²SCAN": 1.6, "PBEsol": 1.91, "PBEsol on the mesh": 2.71}, "principal_values_in_HSE06_MHz": [3.49, -0.05, -0.04], "axis_of_b_in_HSE06": "0.34 0.19 0.92", "quadrupole_coupling_eQVzz/h_MHz": {"HSE06": -0.43, "DD-PBE0": -0.43, "r²SCAN": -0.33, "PBEsol": -0.29, "PBEsol on the mesh": -0.21}, "η_in_HSE06": 0.07, "notes_on_the_results": {"caution": ["Between the one k-point and the mesh, PBEsol differs by over a third in this shell's largest hyperfine coupling, so every method is rough there."]}}, {"nucleus": "²⁷Al", "count": 2, "place_Å": "-2.36 -4.95 1.24", "from_the_nearest_atom_with_the_most_spin_Å": 4.6, "neighbours": "4 N at 1.88 to 1.90 Å", "spin_on_each_atom": {"HSE06": 0.003, "DD-PBE0": 0.003, "r²SCAN": 0.003, "PBEsol": 0.003, "PBEsol on the mesh": 0.003}, "spin_in_its_sphere_in_HSE06": {"p": 0.002, "d": 0.001}, "isotropic_a_MHz": {"PBEsol": -0.42, "PBEsol on the mesh": 2.17}, "axial_b_MHz": {"HSE06": 1.06, "DD-PBE0": 1.07, "r²SCAN": 1.12, "PBEsol": 1.19, "PBEsol on the mesh": 1.04}, "principal_values_in_HSE06_MHz": [3.25, 0.07, 0.05], "axis_of_b_in_HSE06": "0.05 0.96 -0.29", "quadrupole_coupling_eQVzz/h_MHz": {"HSE06": 2.16, "DD-PBE0": 2.16, "r²SCAN": 2.11, "PBEsol": 2.05, "PBEsol on the mesh": 2.09}, "η_in_HSE06": 0.88}, {"nucleus": "²⁷Al", "count": 2, "place_Å": "2.32 -0.46 -1.17", "from_the_nearest_atom_with_the_most_spin_Å": 3.8, "neighbours": "4 N at 1.80 to 1.93 Å", "spin_on_each_atom": {"HSE06": -0.001, "DD-PBE0": 0.0, "r²SCAN": 0.0, "PBEsol": 0.001, "PBEsol on the mesh": 0.001}, "isotropic_a_MHz": {"HSE06": -1.51, "DD-PBE0": -1.52, "r²SCAN": -2.42, "PBEsol": -3.2, "PBEsol on the mesh": -3.22}, "axial_b_MHz": {"HSE06": 0.32, "DD-PBE0": 0.32, "r²SCAN": 0.29, "PBEsol": 0.22, "PBEsol on the mesh": 0.2}, "principal_values_in_HSE06_MHz": [-1.88, -1.78, -0.88], "axis_of_b_in_HSE06": "0.83 0.03 -0.56", "quadrupole_coupling_eQVzz/h_MHz": {"HSE06": -8.87, "DD-PBE0": -8.87, "r²SCAN": -8.48, "PBEsol": -8.32, "PBEsol on the mesh": -8.32}, "η_in_HSE06": 0.16}], "agreement_between_methods": {"about": "Each is against HSE06. The overlap is 1 − Σ|s − s′|/Σ(|s| + |s′|) over all atoms, and is 1 where their spins are the same. The counts and the mean are over the shells above that have a principal value of 5 MHz or more in HSE06, and the mean is of the changes' sizes, in the principal value whose axis lies nearest to that of HSE06's largest. DD-PBE0 has nearly HSE06's share of exact exchange in this host, so their agreement is little test.", "DD-PBE0": {"overlap_of_the_atoms'_spins": 1.0, "shells_with_the_same_sign_of_a": "4 of 4", "same_strongest_shell": true, "mean_change_in_the_largest_principal_value_percent": 1}, "r²SCAN": {"overlap_of_the_atoms'_spins": 0.93, "shells_with_the_same_sign_of_a": "4 of 4", "same_strongest_shell": true, "mean_change_in_the_largest_principal_value_percent": 7}, "PBEsol": {"overlap_of_the_atoms'_spins": 0.81, "shells_with_the_same_sign_of_a": "4 of 4", "same_strongest_shell": true, "mean_change_in_the_largest_principal_value_percent": 21}}, "host_crystal": {"space_group": "P6_3mc", "primitive_cell_Å": ["3.1071 0.0000 0.0000", "-1.5536 2.6908 0.0000", "0.0000 0.0000 4.9789"], "supercell_matrix": [[-4, 0, 0], [1, -2, 2], [2, 5, 0]], "nearest_image_Å": 12.4}, "run_times": ["a rough start in PBEsol or PBEsol+U, an HSE06 relaxation, and the couplings in HSE06 and then in the three other methods, and in PBEsol on a mesh, in VASP (159 atoms): 3,463 s on 16 vCPUs (Intel Xeon)."]}